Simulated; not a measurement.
{"formula": "Pb3O4", "space_group": "Pbam", "property": "quasiparticle band gap", "method": {"name": "G₀W₀ from r²SCAN, without phonons or spin–orbit coupling, but for the values that name the coupling", "program": "dft", "known_error": "In our tests on nine simple compounds of Tl, Pb or Bi, G₀W₀ from r²SCAN was 0.3 eV too wide on average with spin–orbit coupling."}, "notes": ["For the gap with spin–orbit coupling, each band edge is moved as the coupling moves it in r²SCAN.", "The DFT code gives the quasiparticle levels, and our own scripts extrapolate them in plane waves and k-points and interpolate them onto a denser mesh of k-points.", "Coordinates of k are in the reciprocal axes of the conventional cell."], "caution": "The crystal's structure or ground state is in some doubt; see the notes after the results.", "values": {"band_gap_eV": 2.22, "gap_type": "indirect", "valence_top_at": "zone-boundary point k = (0, 0, 0.5)", "conduction_bottom_at": "zone-boundary point k = (0.5, 0, 0)", "least_direct_gap_eV": 2.78, "least_direct_gap_at": "near k = (0.42, 0, 0)", "numerical_error_eV": 0.06, "quasiparticle_weight_at_valence_top": 0.76, "quasiparticle_weight_at_conduction_bottom": 0.78, "gap_between_the_same_states_in_r²SCAN_eV": 1.35, "gap_between_the_same_states_with_bare_exchange_eV": 7.0, "band_gap_with_spin_orbit_eV": 2.18, "least_direct_gap_with_spin_orbit_eV": 2.75}, "measured": ["Measured on Pb3O4 (P42/mbc): band gap 2.1 eV (n-type).", "Measured on Pb3O4 (P42/mbc): band gap 2.1 eV (diffuse reflectance spectroscopy).", "Measured on Pb3O4 (red lead, P42/mbc): band gap 2.14 eV."], "structure": {"cell": {"a": 6.951, "b": 9.947, "c": 3.449}, "sites": [["Pb", "2a", 0, 0, 0], ["Pb", "4h", 0.0069, 0.3099, 0.5], ["O", "4g", 0.1494, 0.1907, 0], ["O", "4h", 0.1561, 0.9078, 0.5]], "relaxed_in": "r²SCAN", "starting_structure": "a calculated one from the Materials Project"}, "ground_state": {"method": "r²SCAN", "program": "dft", "energy_above_hull_meV_per_atom": 35, "band_gap_eV": 1.35, "band_gap_with_spin_orbit_eV": 1.3, "magnetic_order": "none"}, "notes_on_the_results": {"notes": ["On 64 k-points, with the screening and the empty bands cut off at 100 eV, G₀W₀'s gap is an unconverged 2.07 eV. Extrapolating the mesh, from 32 and 64 points, changes that by −0.01 eV. Extrapolating the basis, by runs with harder PAW files and cutoffs of up to 260 eV on a coarser mesh, and by a remainder that is fitted to higher cutoffs in small cells, changes it by +0.16 eV. The numerical error is about ±0.06 eV, mostly from the basis.", "The remaining notes are on the crystal's structure and ground state.", "The crystal lies 35 meV per atom above another structure of this formula, a measured one (COD 9012124) in space group P4_2/mbc."]}, "run_times": {"this_property": ["G₀W₀@r²SCAN quasiparticle energies with their ground state, 3 runs (14 atoms): from 13 s (32 k-points, 608 bands, 100 eV screening cutoff) to 65 s (6 k-points, 2,360 bands, 260 eV screening cutoff) on 16 vCPUs, summing to 1.9 min.", "G₀W₀@r²SCAN quasiparticle energies with their ground state, 3 runs (14 atoms, 6 k-points): from 23 s (608 bands, 100 eV screening cutoff) to 1.7 min (1,238 bands, 165 eV screening cutoff) on 4 vCPUs (AMD EPYC), summing to 2.9 min.", "r²SCAN single point with band energies, 2 runs (14 atoms, 40 k-points): 5 s (bands at 1 k-point) and 14 s (bands at 19 k-points) on 4 vCPUs.", "r²SCAN+SOC single point with band energies (14 atoms, 40 k-points, with a search for the band edges over many further k-points): 3 s on one H100 GPU.", "Together these used 43 vCPU-minutes and 3 s of an H100."]}}